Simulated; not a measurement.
{"material": "amorphous Nb₂O₅", "defect": "Sc in place of Nb", "method": "These results are calculated by density functional theory, in the hybrid HSE06 unless a key names another functional. The film is modelled by 6 periodic cells, with no surface, which were chosen from 8 for a low energy and a wide gap. First the learned potential PET-MAD-S 1.6 quenched them from the melt at about 60 K/ps, with springs to keep hot anions from pairing. r²SCAN then aged each by keeping whichever of over 100 local disturbances lowered it, and r²SCAN+rVV10 relaxed it to zero stress. Plain r²SCAN then relaxed its atoms once more. Each site is a random Nb atom of a cell. The film only relaxes about the defect, and isn't melted or annealed with it, so an impurity that was there during growth may be bonded otherwise. Our plane-wave PAW DFT code relaxed each charge at fixed volume and spin, first in r²SCAN (500 eV) from distorted starts and from the neighbouring charges' structures, and then in HSE06 (450 eV) from the best of those, at Γ. Spin–orbit coupling and zero-point motion are left out. Charged cells have Kumagai and Oba's correction, and vertical levels that of Gake et al., both in our own code, with the film's dielectric constants from perturbation theory in r²SCAN, at Γ in one to three of its cells.", "known_error": "In our tests, mostly on vacancies, H and main-group guests in oxides and nitrides, a site's thermodynamic level in HSE06 moved by 0.05 eV in VASP at the same structures (root mean square), by 0.2 in a cell four times as large, and by 0.2 with 60% more starts, which moved a mean of six sites by 0.1. Most hardly moved, and a few by 1 eV or more. Those starts moved HSE06's vertical levels by 0.4 eV, and formation energies in both HSE06 and r²SCAN by 0.2, apart from two sites in Si₃N₄. Where we compared them, HSE06's gaps of such cells lay from about 1.5 eV under measured ones (SiO₂ and AlN) to about 1 over (Nb₂O₅), so whether a level near an edge is in a real film's gap isn't settled.", "check_against_measurements": "In HSE06, eleven vertical levels in amorphous oxides were 0.9 eV from measured absorption, photoemission and detrapping energies (root mean square), which misses our bar of 0.6, though an absorption also has the attraction that these leave out. The error in a change was 1.2 eV, against 2.1 for predicting none. HSE06's thermodynamic levels in two silicate glasses failed against redox potentials in melts: under 80% of pairs were in order, and changes were worse than predicting none. A melt compensates each charge and these cells don't, and the errors follow the defect's charge, by about 1 eV for each unit.", "warnings": ["Some of these results are doubtful; see the notes after them."], "definitions": "A level is the Fermi level at which two relaxed charges are equal in energy, whatever barrier lies between them. A vertical level keeps the atoms of its first charge, and has no attraction between electron and hole. Each method's edges are its own highest filled and lowest empty levels of the same cell with nothing added. They can be tail states, and they and the film's own traps can lie on the miscoordinated atoms that a fast quench leaves. U is the level at which a charge gains an electron less that at which it loses one. It is given only at sites where every carrier is on or beside the defect, and the spin on the Sc changes in both steps with no bond between anions made or broken, so its mean needn't be the difference of the mean levels. A carrier counts as spread if under about half of it lies in a sphere of 15 atoms' volume. So small a cell can't hold a shallow, hydrogen-like state. A state with no unpaired electron is spin-restricted. Each method has its own state of each charge, which is the lowest that it found, except that one with a spread carrier has to be 0.7 eV lower to count, and one with a carrier trapped elsewhere 0.5 eV. Charges that weren't tried can be lower, as the film itself can trap further carriers. A bond is any contact within 0.45 Å of the covalent radii's sum that no third atom bridges at over 80°. Formation energies have the Fermi level at the method's own valence edge, and exchange atoms with hcp Sc and bcc Nb. They leave out what the glass itself gained, where undoing the defect shows a gain. If the Sc held all the change, its formal valence would be the charge plus 5. An atom's spin or share is that in its Voronoi cell.", "charges_tried": ["0", "−1", "−2"], "site": "5 of 6", "place_angstrom": [7.08, 8.17, 2.81], "bonds_of_the_Nb_that_was_there_in_r2scan": "O at 1.83, O at 1.95, O at 2.01, O at 2.11, O at 2.14, O at 2.17, O at 2.26 Å", "the_host_cells_atoms_by_number_of_bonds_in_r2scan": {"Nb": {"4": 1, "5": 11, "6": 17, "7": 1}, "O": {"1": 2, "2": 53, "3": 20}}, "structure_before_relaxing_made_from_the_r2scan_host": {"lattice_angstrom": [[11.765, 0.346, 0.463], [0.338, 11.772, 0.193], [0.458, 0.195, 11.737]], "positions_angstrom": {"Nb1": [0.79, 10.2, 6.24], "Nb2": [12.47, 1.19, 11.89], "Nb3": [1.49, 6.69, 4.78], "Nb4": [5.29, 5.58, -1.07], "Nb5": [4.36, 4.09, 1.73], "Nb6": [7.55, 4.98, 6.65], "Nb7": [2.2, 2.2, 2.09], "Nb8": [11.24, 4.15, 4.34], "Nb9": [8.35, 6.76, 0.3], "Nb10": [4.8, 3.25, 8.21], "Nb11": [9.08, 1.04, 11.5], "Nb12": [4.01, 11.77, 6.88], "Nb13": [5.08, 6.5, 4.51], "Nb14": [8.34, 4.84, 3.07], "Nb15": [8.82, 11.55, 6.56], "Nb16": [6.08, 11.18, 3.95], "Nb17": [5.52, 1.91, 11.16], "Nb18": [8.27, 1.8, 3.25], "Nb19": [3.33, 7.57, 1.54], "Nb20": [2.2, 5.88, 8.24], "Nb21": [0.61, 7.03, 11.44], "Nb22": [7.99, 2.19, 8.16], "Nb23": [2.38, 4.13, 10.76], "Nb24": [0.87, 10.51, 2.73], "Nb25": [4.65, 8.54, 8.69], "Nb26": [10.36, 7.91, 3.52], "Nb27": [7.58, 8.54, 6.24], "Nb28": [1.49, 10.06, 9.87], "Nb29": [3.66, 10.77, 0.98], "O30": [5.0, 7.68, 2.79], "O31": [10.03, 5.67, 3.71], "O32": [2.4, 11.08, 11.59], "O33": [6.15, 8.44, 7.46], "O34": [8.79, 1.87, 9.79], "O35": [7.27, 10.56, 5.39], "O36": [6.18, 8.22, 4.78], "O37": [1.01, 4.97, 4.19], "O38": [5.41, 7.64, 10.11], "O39": [1.24, 6.86, 9.46], "O40": [8.56, 4.01, 7.96], "O41": [12.62, 10.05, 8.58], "O42": [7.14, 1.39, 11.82], "O43": [10.91, 3.61, 5.91], "O44": [2.01, 7.26, 0.27], "O45": [4.13, 2.13, 1.07], "O46": [5.83, 4.9, 9.09], "O47": [11.71, 11.99, 1.97], "O48": [2.35, 9.48, 2.19], "O49": [8.15, 4.3, 5.12], "O50": [5.01, 11.99, 11.35], "O51": [-0.39, 7.15, 4.54], "O52": [7.17, 3.37, 2.74], "O53": [10.77, 10.81, 6.53], "O54": [2.12, 0.3, 1.94], "O55": [8.61, 5.14, 1.19], "O56": [8.76, 0.69, 4.69], "O57": [9.37, 1.28, 7.24], "O58": [3.56, 5.47, 10.35], "O59": [3.63, 4.52, 7.63], "O60": [12.64, 12.24, 10.32], "O61": [10.8, 1.99, 11.67], "O62": [3.57, 7.28, 7.94], "O63": [3.97, 2.9, 10.03], "O64": [6.37, 3.26, 7.07], "O65": [7.06, 0.58, 7.3], "O66": [2.55, 4.09, 1.18], "O67": [3.44, 6.8, 5.23], "O68": [3.22, 9.37, 9.68], "O69": [2.2, 11.53, 6.79], "O70": [5.84, 5.68, 6.0], "O71": [1.29, 6.07, 6.66], "O72": [4.59, 11.41, 5.15], "O73": [4.83, 11.02, 2.43], "O74": [0.92, 5.17, 11.52], "O75": [8.89, 7.62, 2.11], "O76": [12.29, 9.37, 11.46], "O77": [0.57, 2.5, 2.91], "O78": [7.6, 6.19, 10.76], "O79": [6.26, 2.19, 9.37], "O80": [4.62, 9.24, 12.29], "O81": [9.64, 3.17, 3.31], "O82": [1.54, 4.19, 9.13], "O83": [4.03, 1.69, 7.37], "O84": [4.74, 5.02, 3.33], "O85": [11.38, 7.35, 1.97], "O86": [6.39, 1.06, 3.55], "O87": [2.25, 7.05, 3.0], "O88": [1.86, 2.34, 11.74], "O89": [3.43, 2.86, 3.23], "O90": [4.37, 5.96, 0.87], "O91": [8.67, 0.84, 1.8], "O92": [1.03, 11.16, 4.41], "O93": [6.87, 7.86, 0.9], "O94": [7.15, 10.0, 2.79], "O95": [8.67, 8.35, 4.41], "O96": [5.46, 3.9, 0.05], "O97": [7.09, 6.17, 3.48], "O98": [10.44, 7.38, 11.3], "O99": [9.7, 11.16, 11.33], "O100": [4.34, -1.3, 7.75], "O101": [11.19, 9.64, 3.36], "O102": [1.41, 8.65, 5.49], "O103": [8.65, 9.69, 7.24], "O104": [8.22, 6.78, 6.69], "Sc105": [7.08, 8.17, 2.81]}}, "gap_in_hse06_ev": 4.34, "gap_in_r2scan_ev": 3.25, "levels": [{"charges": "0/−1", "above_valence_edge_in_hse06_ev": 2.45, "below_conduction_edge_in_hse06_ev": 1.89, "above_valence_edge_in_r2scan_ev": 1.59, "notes_on_hse06": ["Here the spin changes on the atoms beside the Sc, and hardly on the Sc itself."]}, {"charges": "−1/−2", "above_valence_edge_in_hse06_ev": 1.14, "below_conduction_edge_in_hse06_ev": 3.19, "above_valence_edge_in_r2scan_ev": 0.44, "notes_on_hse06": ["Here the spin changes on the atoms beside the Sc, and hardly on the Sc itself."]}, {"charges": "0/−2", "above_valence_edge_in_hse06_ev": 1.8, "below_conduction_edge_in_hse06_ev": 2.54, "above_valence_edge_in_r2scan_ev": 1.02}], "vertical_levels": [{"from_charge": "−1", "to_charge": "−2", "above_valence_edge_in_hse06_ev": 3.07, "below_conduction_edge_in_hse06_ev": 1.26}], "states_in_hse06": [{"charge": "0", "unpaired_electrons": 0, "carriers": "on or beside the defect", "lowest_of_the_charges_tried_at_fermi_levels": "below 1.80 eV", "formation_energy_in_r2scan_ev": 1.17, "bonds_of_the_added_Sc": "O at 2.06, O at 2.13, O at 2.14, O at 2.14, O at 2.15, O at 2.28, O at 2.61 Å", "new_bonds_between_anions": ["O35–O94 at 1.44 Å"], "other_minima": [{"uncorrected_energy_over_this_in_hse06_ev": 0.28, "unpaired_electrons": 0}], "unpaired_electrons_tried_in_either_method": [0, 2], "starts": {"HSE06": 2, "r²SCAN": 25}, "largest_force_ev_per_angstrom": 0.033, "relaxed_positions_of_atoms_that_moved_over_0.15_angstrom": {"Nb1": [0.73, 10.13, 6.46], "Nb2": [12.62, 1.28, 12.01], "Nb3": [1.33, 6.65, 5.03], "Nb4": [5.49, 5.58, -1.18], "Nb5": [5.39, 3.93, 1.62], "Nb6": [7.48, 4.69, 6.43], "Nb7": [2.74, 2.23, 2.3], "Nb8": [11.31, 4.01, 4.18], "Nb11": [9.26, 1.04, 11.38], "Nb12": [3.98, 11.75, 7.13], "Nb13": [4.94, 6.11, 4.35], "Nb14": [8.46, 5.11, 2.89], "Nb15": [8.94, 11.51, 6.34], "Nb16": [5.57, 11.78, 3.9], "Nb17": [5.78, 1.92, 11.03], "Nb19": [2.99, 7.98, 1.95], "Nb20": [2.2, 5.89, 8.42], "Nb21": [0.65, 7.06, 11.63], "Nb22": [8.03, 2.04, 8.04], "Nb23": [2.61, 4.26, 11.06], "Nb24": [0.6, 10.47, 2.93], "Nb26": [10.28, 7.79, 3.69], "Nb27": [7.34, 8.26, 6.16], "Nb28": [1.38, 10.06, 9.97], "Nb29": [3.64, 10.88, 0.8], "O30": [4.55, 7.37, 2.79], "O31": [10.08, 5.65, 3.86], "O34": [8.9, 1.83, 9.68], "O35": [6.96, 10.56, 4.8], "O36": [6.04, 7.87, 4.78], "O37": [0.84, 5.03, 4.3], "O39": [1.35, 6.92, 9.7], "O40": [8.69, 3.74, 7.59], "O41": [12.31, 10.06, 8.79], "O42": [7.28, 1.1, 11.6], "O43": [10.96, 3.25, 5.63], "O44": [2.09, 7.14, 0.64], "O45": [4.78, 2.14, 1.3], "O46": [6.0, 4.84, 8.97], "O47": [11.85, 12.12, 2.23], "O48": [2.26, 9.82, 2.27], "O49": [8.02, 4.15, 4.81], "O51": [-0.55, 7.19, 4.78], "O52": [7.13, 3.5, 2.37], "O53": [10.72, 10.59, 6.52], "O54": [2.22, 0.73, 1.39], "O55": [8.57, 5.07, 1.0], "O56": [8.89, 0.7, 4.51], "O57": [9.46, 0.98, 7.29], "O58": [3.85, 5.52, 10.5], "O60": [12.66, 12.25, 10.48], "O61": [10.9, 1.97, 11.83], "O63": [4.16, 2.95, 10.03], "O65": [7.13, 0.59, 6.92], "O66": [3.04, 3.8, 1.14], "O67": [3.29, 6.36, 5.11], "O69": [2.18, 11.38, 7.06], "O70": [5.74, 5.37, 5.84], "O71": [1.19, 6.05, 6.9], "O72": [4.56, 11.32, 5.44], "O73": [4.71, 11.16, 2.36], "O74": [1.14, 5.22, 11.77], "O75": [8.85, 7.08, 2.32], "O76": [12.42, 9.37, 11.74], "O77": [1.02, 2.7, 2.92], "O78": [7.76, 6.35, 10.59], "O79": [6.36, 1.95, 9.22], "O80": [4.51, 9.3, 12.4], "O81": [9.66, 3.31, 3.06], "O82": [1.73, 4.33, 9.36], "O84": [4.61, 4.55, 3.26], "O85": [11.35, 7.38, 2.12], "O86": [6.45, 1.37, 3.68], "O87": [1.83, 7.55, 3.39], "O88": [1.79, 2.46, 11.28], "O89": [3.74, 1.55, 3.65], "O90": [5.3, 5.61, 0.78], "O91": [8.55, 0.98, 1.73], "O92": [0.96, 11.08, 4.58], "O93": [7.25, 8.16, 0.86], "O94": [6.89, 10.31, 3.39], "O96": [5.87, 3.61, -0.37], "O97": [6.85, 6.0, 3.27], "O98": [10.56, 7.42, 11.45], "O99": [10.01, 11.18, 11.31], "O100": [4.44, -1.24, 8.01], "O101": [10.96, 9.61, 3.46], "O102": [1.41, 8.59, 5.88], "O103": [8.34, 9.71, 6.79], "O104": [8.01, 6.56, 6.64]}}, {"charge": "−1", "unpaired_electrons": 1, "carriers": "on or beside the defect", "formation_energy_in_r2scan_ev": 2.76, "correction_included_in_hse06_ev": 0.07, "bonds_of_the_added_Sc": "O at 1.96, O at 2.12, O at 2.14, O at 2.20, O at 2.20, O at 2.21, O at 2.36 Å", "atoms_with_most_spin": [{"atom": "O93", "spin": 0.79, "from_the_added_atom_angstrom": 2.2, "bonds": "Nb at 1.97, Sc at 2.20 Å"}, {"atom": "O75", "spin": 0.19, "from_the_added_atom_angstrom": 2.2, "bonds": "Nb at 2.07, Sc at 2.20, Nb at 2.21, Nb at 2.22 Å"}], "other_minima": [{"uncorrected_energy_over_this_in_hse06_ev": -0.2, "unpaired_electrons": 1, "carriers": "some trapped elsewhere in the film"}, {"uncorrected_energy_over_this_in_hse06_ev": 1.51, "unpaired_electrons": 1, "carriers": "some trapped elsewhere in the film"}], "unpaired_electrons_tried_in_either_method": [1], "starts": {"HSE06": 6, "r²SCAN": 18}, "largest_force_ev_per_angstrom": 0.017, "relaxed_positions_of_atoms_that_moved_over_0.15_angstrom": {"Nb1": [0.7, 10.26, 6.4], "Nb2": [12.68, 1.26, 12.05], "Nb3": [1.29, 6.69, 5.0], "Nb4": [5.47, 5.55, -1.2], "Nb5": [5.21, 4.0, 1.7], "Nb6": [7.47, 4.84, 6.59], "Nb7": [2.51, 2.37, 2.18], "Nb8": [11.25, 4.04, 4.15], "Nb9": [8.56, 6.49, 0.17], "Nb11": [9.33, 1.07, 11.37], "Nb13": [4.93, 6.22, 4.51], "Nb14": [8.35, 5.01, 2.95], "Nb15": [8.75, 11.42, 6.43], "Nb17": [5.79, 1.96, 11.09], "Nb19": [3.03, 7.98, 1.94], "Nb21": [0.74, 7.03, 11.6], "Nb22": [8.06, 2.13, 8.04], "Nb23": [2.65, 4.22, 11.0], "Nb24": [0.53, 10.47, 2.85], "Nb26": [10.21, 7.78, 3.62], "Nb27": [7.42, 8.48, 6.18], "Nb28": [1.53, 10.06, 10.02], "Nb29": [3.64, 10.97, 1.03], "O30": [4.6, 7.42, 2.79], "O33": [6.08, 8.65, 7.46], "O34": [9.01, 1.77, 9.61], "O36": [5.99, 7.91, 4.82], "O37": [0.78, 5.06, 4.31], "O38": [5.57, 7.62, 10.03], "O39": [1.46, 6.9, 9.65], "O41": [12.64, 10.17, 8.73], "O42": [7.34, 1.19, 11.61], "O43": [11.13, 3.16, 5.58], "O44": [2.13, 7.19, 0.57], "O45": [4.62, 2.19, 1.32], "O46": [6.02, 4.83, 8.95], "O48": [2.21, 9.74, 2.35], "O49": [8.07, 4.35, 4.99], "O50": [5.01, 12.14, 11.49], "O51": [-0.63, 7.2, 4.69], "O52": [6.99, 3.47, 2.51], "O53": [10.68, 10.92, 6.78], "O54": [2.0, 0.62, 1.54], "O55": [8.65, 4.83, 1.04], "O56": [8.74, 0.61, 4.48], "O57": [9.2, 1.43, 6.82], "O58": [3.91, 5.53, 10.47], "O60": [12.81, 12.27, 10.49], "O61": [10.99, 2.01, 11.75], "O63": [4.15, 2.94, 10.01], "O64": [6.44, 3.1, 7.02], "O65": [7.21, 0.29, 7.44], "O66": [3.07, 4.01, 1.15], "O67": [3.25, 6.49, 5.18], "O68": [3.22, 9.29, 9.83], "O70": [5.69, 5.39, 5.96], "O71": [1.21, 6.09, 6.89], "O72": [4.68, 11.23, 5.32], "O73": [4.53, 11.3, 2.64], "O74": [1.2, 5.21, 11.73], "O75": [8.71, 7.04, 2.15], "O76": [12.36, 9.33, 11.6], "O77": [0.69, 2.88, 2.49], "O78": [7.83, 6.25, 10.56], "O79": [6.34, 2.02, 9.27], "O80": [4.57, 9.39, 12.56], "O81": [9.5, 3.27, 3.21], "O82": [1.76, 4.32, 9.34], "O84": [4.59, 4.71, 3.32], "O87": [1.83, 7.42, 3.31], "O88": [1.95, 2.45, 11.44], "O89": [3.13, 2.25, 3.75], "O90": [5.32, 5.66, 0.79], "O91": [8.63, 0.98, 1.69], "O92": [0.75, 11.15, 4.49], "O93": [7.39, 7.97, 0.74], "O94": [6.78, 9.97, 2.8], "O95": [8.53, 8.26, 4.32], "O96": [5.82, 3.64, -0.32], "O97": [6.82, 5.95, 3.37], "O98": [10.67, 7.1, 11.28], "O99": [10.06, 11.21, 11.32], "O100": [4.14, -1.24, 7.9], "O101": [10.92, 9.59, 3.4], "O102": [1.23, 8.67, 5.74], "O103": [8.69, 9.51, 7.03], "O104": [7.93, 6.71, 6.67], "Sc105": [6.88, 8.01, 2.87]}}, {"charge": "−2", "unpaired_electrons": 0, "lowest_of_the_charges_tried_at_fermi_levels": "above 1.80 eV", "formation_energy_in_r2scan_ev": 3.2, "correction_included_in_hse06_ev": 0.18, "bonds_of_the_added_Sc": "O at 1.98, O at 2.10, O at 2.13, O at 2.15, O at 2.22, O at 2.25, O at 2.52 Å", "unpaired_electrons_tried_in_either_method": [0, 2], "starts": {"HSE06": 2, "r²SCAN": 14}, "largest_force_ev_per_angstrom": 0.014, "relaxed_positions_of_atoms_that_moved_over_0.15_angstrom": {"Nb1": [0.71, 10.26, 6.41], "Nb2": [12.69, 1.28, 12.06], "Nb3": [1.33, 6.67, 5.01], "Nb4": [5.53, 5.56, -1.19], "Nb5": [5.25, 4.01, 1.71], "Nb6": [7.47, 4.83, 6.57], "Nb7": [2.52, 2.38, 2.18], "Nb8": [11.28, 4.04, 4.17], "Nb11": [9.33, 1.09, 11.42], "Nb13": [4.97, 6.27, 4.48], "Nb14": [8.4, 5.05, 2.95], "Nb15": [8.76, 11.43, 6.45], "Nb17": [5.79, 1.97, 11.1], "Nb19": [3.01, 7.97, 1.93], "Nb20": [2.26, 5.89, 8.4], "Nb21": [0.68, 7.06, 11.6], "Nb23": [2.65, 4.27, 11.03], "Nb24": [0.54, 10.48, 2.88], "Nb26": [10.25, 7.75, 3.67], "Nb27": [7.45, 8.48, 6.17], "Nb28": [1.54, 10.09, 10.03], "Nb29": [3.65, 10.97, 1.04], "O30": [4.57, 7.41, 2.77], "O31": [10.05, 5.65, 3.88], "O33": [6.06, 8.6, 7.42], "O34": [8.99, 1.81, 9.66], "O36": [6.03, 7.95, 4.78], "O37": [0.85, 5.03, 4.33], "O38": [5.58, 7.62, 10.03], "O39": [1.41, 6.93, 9.66], "O40": [8.62, 3.97, 7.82], "O41": [12.58, 10.2, 8.76], "O42": [7.34, 1.21, 11.65], "O43": [11.15, 3.12, 5.57], "O44": [2.12, 7.18, 0.57], "O45": [4.61, 2.22, 1.35], "O46": [6.01, 4.82, 8.95], "O48": [2.21, 9.75, 2.34], "O49": [8.06, 4.29, 4.98], "O50": [5.03, 12.15, 11.51], "O51": [-0.57, 7.17, 4.75], "O52": [7.0, 3.47, 2.52], "O53": [10.68, 10.87, 6.74], "O54": [2.03, 0.63, 1.56], "O55": [8.52, 4.94, 1.06], "O56": [8.73, 0.68, 4.54], "O57": [9.25, 1.4, 6.91], "O58": [3.87, 5.54, 10.44], "O60": [12.8, 12.3, 10.5], "O61": [10.99, 2.03, 11.78], "O63": [4.14, 2.96, 10.02], "O64": [6.44, 3.1, 7.03], "O65": [7.19, 0.32, 7.43], "O66": [3.05, 4.03, 1.14], "O67": [3.3, 6.53, 5.17], "O70": [5.7, 5.41, 5.94], "O71": [1.24, 6.09, 6.9], "O72": [4.72, 11.24, 5.32], "O73": [4.56, 11.26, 2.65], "O74": [1.15, 5.23, 11.72], "O75": [8.84, 7.01, 2.29], "O76": [12.4, 9.37, 11.65], "O77": [0.69, 2.88, 2.47], "O78": [7.83, 6.18, 10.54], "O79": [6.34, 2.01, 9.29], "O80": [4.55, 9.39, 12.53], "O81": [9.54, 3.3, 3.18], "O82": [1.74, 4.33, 9.34], "O84": [4.61, 4.73, 3.31], "O87": [1.83, 7.44, 3.32], "O88": [1.96, 2.46, 11.45], "O89": [3.12, 2.27, 3.77], "O90": [5.3, 5.66, 0.77], "O91": [8.65, 0.99, 1.74], "O92": [0.79, 11.16, 4.51], "O93": [7.26, 7.97, 0.71], "O94": [6.87, 10.0, 2.79], "O96": [5.83, 3.63, -0.31], "O97": [6.84, 5.98, 3.36], "O98": [10.59, 7.31, 11.4], "O99": [10.05, 11.24, 11.35], "O100": [4.23, -1.23, 7.91], "O101": [10.95, 9.58, 3.45], "O102": [1.28, 8.68, 5.78], "O103": [8.65, 9.53, 7.09], "O104": [7.95, 6.7, 6.64], "Sc105": [7.02, 8.02, 2.79]}}], "notes_on_the_results": {"warnings": ["A later check found that this learned potential's quench tends to leave Nb₂O₅ too open. We haven't tested how that affects the defects."]}}